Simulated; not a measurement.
{"subject": "Segregation of Ni in place of Ti to the coherent interface of C54 TiSi2(001) with O-terminated α-quartz SiO2(0001)", "series": ["Guests in place of Ti at the coherent interface of C54 TiSi2(001) with O-terminated α-quartz SiO2(0001), in which the guest changes", "Ni in place of Ti at the interfaces of TiSi2 (C54), in which the other material or the faces that meet changes"], "method": "Plane-wave PAW r²SCAN, at a cutoff of 540 eV, with no spin–orbit coupling, zero-point energy or entropy. The periodic cell has 108 sites and one guest for every 0.59 nm² of the interface, 8.2 Å from its images. Its size is fixed, and its second interface, whose atoms are held, is 12.8 Å away across the TiSi2. The learned potential PET-MAD proposed forms at the interface from 38 starts. r²SCAN relaxed 6 of those forms, mostly the likeliest to be lowest. The perfect crystal, in a cell of 96 sites, was searched likewise. Throughout, the perfect crystal included, the guest replaces one Ti atom. It may prefer another sort of site, which isn't compared here. A guest beside a vacancy wasn't tried, and a large one may lie lower there. Nor was it tried on the sites of the SiO2 or inside that, where it may lie lower. Relaxations ran to 0.015 eV/Å, looser than the program's default, on 6 k-points with a Gaussian smearing of 0.25 eV. Each energy is a single point on 41 k-points, at a smearing of 0.15 eV, with a search for lower electronic states, extrapolated to no smearing. In those the program solves a few k-points and interpolates to the rest, which isn't its default, and the search's trials take a coarser mesh. The other cells' meshes are about as dense. The other methods are such single points on r²SCAN's lowest structures, scaled to their own volume of TiSi2: PBEsol (510 eV, lengths × 0.996) and RPBE (510 eV, lengths × 1.0114). Neighbours are an element's atoms up to 1.25 times as far as its nearest. A Bader charge is left out where the program warned that the basins are ill-defined. A segregation energy is a form's energy less that of the guest's lowest form in the perfect crystal, so a negative one means that the interface binds it. Whether the guest would dissolve or precipitate isn't tested.", "known_errors": "In our tests on 6 cases at interfaces, twice the area moved the lowest segregation energy by 0.04 eV on average (8% of the mean size, and at most 0.11 eV), and the change in the work of separation by 0.07 eV on average (8% of the mean size, and at most 0.18 eV). Harder searches on other potentials found a form over 0.05 eV lower, in the bulk or at the interface, in none of 20 random cases, and on the faces in 4 of 20. None of those tests had a compound wire or SiO2. ", "lab_check": "Too few measurements could be compared to pass or fail our segregation energies at interfaces. Against the only one, a loosely measured enthalpy at Al's interface with Al₂O₃, r²SCAN bound the guest too weakly, by 57% of the measured size.", "clean_interface": {"method": "r²SCAN", "surface_cells_of_wire_and_partner": [1, 1], "angle_between_their_shortest_lattice_vectors_deg": 0.1, "wire_strain_percent": 0, "partner_principal_strains_percent": [-2.9, -3.4], "wire_thickness_A": 12.8, "partner_thickness_A": 11.4, "wire_atoms_in_a_full_layer": 9, "wire_atoms_added_at_the_interface": -6, "wires_outer_layers": [{"atoms": 3, "spacing_from_the_partners_first_layer_A": 0.36}, {"atoms": 9, "spacing_from_the_partners_first_layer_A": 2.23}], "pairs_across_the_interface": {"Si-O": {"shortest_A": 1.65, "within_2.12_A": {"pairs_per_nm2": 6.8, "mean_A": 1.7}}, "Si-Si": {"shortest_A": 2.88}, "Ti-O": {"shortest_A": 1.94, "within_2.71_A": {"pairs_per_nm2": 11.9, "mean_A": 2.22}}, "Ti-Si": {"shortest_A": 2.91, "within_3.25_A": {"pairs_per_nm2": 3.4, "mean_A": 3.07}}}, "work_of_separation_J_m2": 6.42, "parted_face": "The faces keep the interface's own arrangement or number of atoms, so they aren't both perfect.", "work_of_adhesion_against_a_perfect_face_J_m2": 6.09, "work_of_parting_one_layer_within_the_wire_J_m2": 3.26, "bonds_that_the_partners_bare_face_formed_A": {"O-O": [1.61, 1.61, 1.61]}, "found_by": "learned potentials' searches over translations and the number of the wire's formula units, with the lowest forms relaxed in r²SCAN. The orientation and termination were chosen, and the interface was kept sharp."}, "in_the_perfect_crystal": [{"form": "in place of Ti", "r²SCAN": {"site_without_the_guest": {"neighbours": "10 Si at a mean 2.67 Å and 4 Ti at a mean 3.19 Å", "Voronoi_volume_A3": 14.0}, "guest_to_neighbours_A": {"Si": [2.49, 2.49, 2.49, 2.5, 2.78, 2.79, 2.79, 2.81, 2.85, 2.86], "Ti": [3.2, 3.2, 3.22, 3.22]}, "guest_Voronoi_volume_A3": 14.1, "largest_move_of_the_host_A": 0.08, "guest_Bader_charge_e": -0.16}}], "at_the_interface": [{"form": "in place of Ti, 1.3 Å from the plane", "such_places_per_nm2": 1.7, "r²SCAN": {"site_without_the_guest": {"neighbours": "1 O at a mean 2.18 Å and 9 Si at a mean 2.68 Å", "Voronoi_volume_A3": 14.0}, "guest_off_that_site_A": 0.57, "guest_to_neighbours_A": {"Si": [2.24, 2.26, 2.45, 2.55, 2.57, 2.74], "Ti": [2.88, 2.94], "O": [2.88]}, "guest_Voronoi_volume_A3": 13.5, "largest_move_of_the_host_A": 0.29, "guest_Bader_charge_e": -0.45, "segregation_energy_eV": -1.38}}, {"form": "in place of Ti, 1.4 Å from the plane (the roomiest site)", "such_places_per_nm2": 1.7, "r²SCAN": {"site_without_the_guest": {"neighbours": "1 O at a mean 2.34 Å, 9 Si at a mean 2.74 Å and 3 Ti at a mean 3.15 Å", "Voronoi_volume_A3": 14.7}, "guest_off_that_site_A": 0.49, "guest_to_neighbours_A": {"Si": [2.2, 2.24, 2.52, 2.53, 2.57], "Ti": [2.84, 3.03, 3.47]}, "guest_Voronoi_volume_A3": 14.4, "largest_move_of_the_host_A": 0.4, "segregation_energy_eV": -1.34}}, {"form": "in place of Ti, 1.8 Å from the plane", "such_places_per_nm2": 1.7, "r²SCAN": {"site_without_the_guest": {"neighbours": "1 O at a mean 2.04 Å and 8 Si at a mean 2.75 Å", "Voronoi_volume_A3": 14.4}, "guest_off_that_site_A": 0.62, "guest_to_neighbours_A": {"Si": [2.24, 2.25, 2.42, 2.56, 2.57], "Ti": [2.77, 2.84, 2.99]}, "guest_Voronoi_volume_A3": 13.7, "largest_move_of_the_host_A": 1.47, "guest_Bader_charge_e": -0.55, "segregation_energy_eV": -1.19}}, {"form": "off its site, 0.2 Å from the plane, towards the SiO2, with one Ti site (the tightest) left empty 2.0 Å away", "such_places_per_nm2": 1.7, "r²SCAN": {"site_without_the_guest": {"neighbours": "2 O at a mean 1.97 Å and 4 Si at a mean 2.66 Å", "Voronoi_volume_A3": 11.9}, "guest_off_that_site_A": 1.97, "guest_to_neighbours_A": {"O": [1.84, 1.99], "Si": [2.15, 2.18]}, "guest_Voronoi_volume_A3": 13.1, "largest_move_of_the_host_A": 0.43, "guest_Bader_charge_e": -0.24, "segregation_energy_eV": -1.02}}, {"form": "in place of Ti, 3.5 Å from the plane", "such_places_per_nm2": 1.7, "r²SCAN": {"site_without_the_guest": {"neighbours": "10 Si at a mean 2.67 Å and 4 Ti at a mean 3.22 Å", "Voronoi_volume_A3": 14.1}, "guest_to_neighbours_A": {"Si": [2.36, 2.44, 2.5, 2.56, 2.67, 2.74, 2.76, 2.77, 2.92, 2.93], "Ti": [3.07, 3.12, 3.35, 3.4]}, "guest_Voronoi_volume_A3": 13.8, "largest_move_of_the_host_A": 0.17, "guest_Bader_charge_e": -0.2, "segregation_energy_eV": -0.38}}, {"form": "in place of Ti, 3.5 Å from the plane", "such_places_per_nm2": 1.7, "r²SCAN": {"site_without_the_guest": {"neighbours": "10 Si at a mean 2.67 Å and 4 Ti at a mean 3.21 Å", "Voronoi_volume_A3": 14.1}, "guest_to_neighbours_A": {"Si": [2.39, 2.41, 2.42, 2.59, 2.61, 2.67, 2.72, 2.89, 2.98], "Ti": [2.98, 3.24, 3.32, 3.41]}, "guest_Voronoi_volume_A3": 13.7, "largest_move_of_the_host_A": 0.22, "guest_Bader_charge_e": -0.23, "segregation_energy_eV": -0.31}}], "lowest_form": {"segregation_energy_eV": {"r²SCAN": -1.38, "PBEsol": -1.19, "RPBE": -1.24}, "agreement": "The methods agree on the sign. In r²SCAN, PBEsol and RPBE the interface binds the guest. They span 0.19 eV, or 14% of the largest."}, "cohesion": {"method": "The cell is parted between its two materials by 13 Å of vacuum, with a dipole correction, and relaxed. The change in the work of separation is the guest's energy on the faces less that in its lowest form at the interface (Rice and Wang's measure), so a positive one strengthens it and a negative one embrittles it. This is ideal brittle parting, with no plasticity, and it matters only as far as the guest gathers there. r²SCAN relaxed 4 of the potential's forms on the faces. The two materials stay joined at the cell's second interface.", "lab_check": "This sort missed its lab check, of the sign of a guest's effect on adhesion. With the guest in the lowest form that counted on either face, r²SCAN (in some cases r²SCAN+rVV10) had the right sign in 12 of 13 cases where it lowers a measured adhesion, and in 6 of 11 where it raises one (3 of 11 before we found values on oxides' faces unsound, and stopped counting them). With the guest kept on the wire's face those were 9 of 13 and 9 of 11. Most of the measurements are loose, and a bare face can be far more reactive than a real one.", "doubts": ["The bare oxygen-rich face is far more reactive than a real one, and the lowest way of pairing its oxygens wasn't searched for.", "Some of these results are doubtful; see the notes after them."], "with_the_guest_on_the_face_of_the_wire": {"form": "in place of Ti, 2.1 Å beneath the outermost plane of the face of TiSi2", "r²SCAN": {"site_without_the_guest": {"neighbours": "6 Si at a mean 2.55 Å and 3 Ti at a mean 2.68 Å", "Voronoi_volume_A3": 14.9}, "guest_off_that_site_A": 0.31, "guest_to_neighbours_A": {"Si": [2.2, 2.26, 2.27, 2.29, 2.63], "Ti": [2.53, 2.6, 2.83, 3.0]}, "guest_Voronoi_volume_A3": 12.4, "largest_move_of_the_host_A": 0.88, "guest_Bader_charge_e": -0.89, "change_in_work_function_eV": -0.14, "segregation_energy_eV": -2.94}, "change_in_work_of_separation_eV_per_guest": {"r²SCAN": -1.55, "PBEsol": -1.64, "RPBE": -1.4}, "at_this_coverage": {"r²SCAN": {"J_m2": -0.42, "percent_of_the_clean_work": -6.6}}, "agreement": "The methods agree on the sign. In r²SCAN, PBEsol and RPBE it lowers the work of this parting, which may not be the easiest. They span 0.24 eV, or 15% of the largest."}, "with_the_guest_on_the_face_of_the_other_material": "No value is given. That parting may be the easier one.", "notes_on_the_results": {"doubts": ["Relaxed again without the guest, the host of the form on the TiSi2 ends in another form, 0.34 eV below the clean parted cell in r²SCAN. The guest's energies there count from that host. If it takes that form only once the guest has gone, they're too high by as much.", "The clean TiSi2 parts more easily within itself, so this isn't where the joint would break, and its own atoms may also gain by staying on the other face.", "So its faces are metastable, and the value of a guest that disturbs them is unsure by up to about 1.6 eV."]}}, "structure": {"about": "The lowest form at the interface, relaxed in r²SCAN, in Å, from the guest outwards. The interface is normal to z.", "cell": [[7.115, 4.132, 0.0], [-7.158, 4.132, 0.0], [-1.769, 0.437, 24.259]], "atoms": "Ni 0.00 0.00 0.00; Si -1.29 0.60 -1.73; Si 1.32 -0.78 -1.67; Si -0.06 2.42 0.39; Si -2.20 -1.18 0.52; Si 2.28 1.06 0.54; Si -2.37 1.29 0.47; Ti 1.27 1.96 -1.69; O 0.23 -0.46 2.83; Ti -1.16 -2.16 -1.62; Si 1.01 -1.76 2.22; Si 2.58 -1.48 0.50; Si 0.00 -3.04 0.48; Si -1.17 3.34 -1.66; Si -3.49 -0.79 -1.61; Si 3.58 0.56 -1.59; Si 1.15 0.56 -3.80; Si -1.12 -0.78 -3.80; O -0.09 2.08 3.53; Si 1.20 -3.54 -1.67; Si 0.26 0.62 4.05; Ti -0.04 3.63 2.46; Ti -3.58 1.96 -1.70; Ti -1.19 1.98 -3.82; Ti 1.21 -2.17 -3.80; O 1.85 -2.32 3.55; Si -3.66 -1.86 2.18; Ti -4.84 -0.20 0.45; Ti 4.87 -0.19 0.63; O 1.74 0.64 4.69; Si 1.22 3.37 -3.80; O -3.01 -2.23 3.65; Si -3.59 0.55 -3.80; O -0.71 0.03 5.22; Si 3.62 -0.75 -3.80; O -4.72 -0.55 2.74; Ti 3.56 1.96 -3.77; O -3.12 0.66 4.60; O 5.15 -0.22 2.65; O -0.70 -3.43 4.63; Si 0.05 1.29 -5.94; Si -0.02 -1.49 -5.95; Si -4.61 0.46 4.07; Si -2.18 0.15 5.84; Ti -2.36 -0.10 -5.92; Si 4.89 0.54 4.06; Ti 2.39 -0.09 -5.93; Si 2.63 0.05 5.89; O 4.09 -0.24 5.22; Si 2.35 2.65 -5.94; O 2.07 -1.33 6.47; Si 2.45 -2.85 -5.92; Si 5.92 0.58 -3.78; O -2.68 -1.27 6.42; O -0.42 2.87 6.45; O -2.25 1.18 7.08; O -5.50 -0.16 5.27; O 2.69 1.10 7.11; O 0.20 -2.97 7.10; Si 4.80 1.29 -5.92; Si 4.73 -1.48 -5.95; Si 1.15 -1.82 7.71; Ti 0.00 -0.09 -8.12; Si -1.29 2.32 7.70; O 0.22 -0.66 8.31; Si -0.02 2.62 -8.04; Si 2.36 1.31 -8.06; Si -2.39 1.31 -8.06; Si -2.37 -1.52 -8.04; Si 2.38 -1.52 -8.04; Si 0.01 -2.83 -8.07; Si -3.54 -1.81 7.68; O -0.29 1.80 8.86; Si -6.97 0.11 5.89; Ti 7.14 -0.09 -5.92; Ti 4.76 -0.09 -8.12; Ti -4.76 -0.09 -8.12; O 2.11 -2.36 8.89; O -4.52 -0.69 8.28; O -2.56 -2.30 8.87; Si 0.27 0.43 9.51; O 4.93 -0.66 8.33; Si 1.41 -0.81 -10.07; O 1.78 0.61 10.04; Si -1.25 0.72 -10.26; O -2.98 0.58 10.03; Si -4.48 0.39 9.50; Si -3.35 -0.80 -10.06; O -0.56 -3.56 10.03; Ti 1.20 1.90 -10.47; Si 5.04 0.44 9.51; Ti -1.15 -2.23 -10.48; O -0.60 -0.03 10.77; Si 3.51 0.72 -10.25; Si 1.16 -3.41 -10.27; Ti 3.61 -2.22 -10.48; Si -2.11 0.09 11.31; O 4.16 0.00 10.78; Si 2.65 0.10 11.32; O -0.46 0.80 -11.77; Si 6.16 -0.80 -10.07; O -5.35 -0.09 10.76; O 2.19 -1.27 12.00; O -0.22 2.84 12.00; O -2.57 -1.28 12.00; O 1.96 -3.35 -11.78; O 4.31 0.80 -11.76; Si -6.86 0.07 11.31"}, "run_times": ["relaxations with the learned potential PET-MAD, which propose the guest's sites, 3 runs (96 to 108 atoms): 66 to 185 s each on 16 vCPUs (AMD EPYC, Intel Xeon).", "r²SCAN relaxation, 16 runs (96 to 108 atoms): 93 to 2,488 s each on 8 vCPUs (AMD EPYC, AMD EPYC 9755, Intel Xeon).", "r²SCAN single point, with a search for lower electronic states, in the DFT code, 2 runs (96 to 108 atoms): 337 to 735 s each on 8 vCPUs (AMD EPYC).", "r²SCAN single point, with a search for lower electronic states, in the DFT code, 9 runs (96 to 108 atoms): 278 to 1,099 s each on 16 vCPUs (AMD EPYC, Intel Xeon, Intel Xeon 6975P-C).", "PBEsol stresses of the perfect crystal, for its lattice, in the DFT code (6 atoms): 76 s on 16 vCPUs (AMD EPYC).", "PBEsol single point, with a search for lower electronic states, in the DFT code, 4 runs (96 to 108 atoms): 206 to 337 s each on 8 vCPUs (AMD EPYC, Intel Xeon).", "RPBE stresses of the perfect crystal, for its lattice, in the DFT code (6 atoms): 59 s on 16 vCPUs (AMD EPYC).", "RPBE single point, with a search for lower electronic states, in the DFT code, 4 runs (96 to 108 atoms): 172 to 292 s each on 8 vCPUs (AMD EPYC).", "r²SCAN single point, with a search for lower electronic states, in the DFT code (108 atoms): 41 s on one H200.", "r²SCAN relaxation, 2 runs (108 atoms): 16 to 20 s each on one H100.", "r²SCAN single point, with a search for lower electronic states, in the DFT code, 2 runs (108 atoms): 31 to 34 s each on one H100.", "PBEsol single point, with a search for lower electronic states, in the DFT code, 2 runs (108 atoms): 28 to 34 s each on one H100.", "RPBE single point, with a search for lower electronic states, in the DFT code, 2 runs (108 atoms): 22 to 31 s each on one H100.", "PBEsol single point, with a search for lower electronic states, in the DFT code (108 atoms): 362 s on 16 vCPUs (AMD EPYC).", "PBEsol single point, with a search for lower electronic states, in the DFT code (108 atoms): 22 s on one H200.", "RPBE single point, with a search for lower electronic states, in the DFT code (108 atoms): 861 s on 16 vCPUs (Intel Xeon).", "RPBE single point, with a search for lower electronic states, in the DFT code (108 atoms): 28 s on one H200."]}